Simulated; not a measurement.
{"formula": "LiNdP4N8", "space_group": "Pnma", "property": "Bader charges", "method": {"name": "r²SCAN, with Bader's analysis of the density", "program": "our DFT code", "known_error": "In our tests on ten compounds of lanthanides with 4f in the core, our DFT code's charge on the lanthanide was 0.03 to 0.08 e higher than VASP's, and no other element's differed by more."}, "notes": ["Sites are numbered by element in the order of the structure's list, and are given only where an element's atoms differ by 0.05 e or more.", "A Bader charge is not an oxidation state: in a salt it's usually smaller, and in an alloy it also counts how the atoms share the space.", "Our own script averages the atoms' charges, and gives any maximum of the density on a bond between two like atoms of a non-metal or metalloid to those atoms.", "The remaining notes are on the crystal's structure and ground state.", "Nd is calculated as trivalent, with its 4f electrons held in the core, so their moment and levels are left out. Its PAW file is pslibrary's, regenerated with an added f projector that was set by agreement with VASP.", "The gap in r²SCAN is usually too narrow, but the 4f levels that are left out, above all Pr's and Tb's, can really lie inside a wide gap, and make the real one narrower still."], "values": {"mean_charges_e": {"Li": 0.88, "Nd": 2.2, "P": 3.65, "N": -2.21}, "charges_of_unlike_sites_e": {"N1": -2.19, "N2": -2.24, "N3": -2.22, "N4": -2.2, "N5": -2.21}, "mean_basin_volumes_Å3": {"Li": 3.0, "Nd": 17.2, "P": 3.4, "N": 15.5}}, "structure": {"cell": {"a": 8.745, "b": 7.881, "c": 9.135}, "sites": [["Li", "4c", 0.0531, 0.25, 0.0658], ["Nd", "4c", 0.4138, 0.25, 0.0855], ["P", "8d", 0.0704, 0.5628, 0.1908], ["P", "8d", 0.2289, 0.5591, 0.918], ["N", "4c", 0.199, 0.25, 0.42], ["N", "4c", 0.4766, 0.25, 0.6388], ["N", "8d", 0.0763, 0.5661, 0.8171], ["N", "8d", 0.1296, 0.5571, 0.3593], ["N", "8d", 0.1971, 0.0252, 0.0788]], "relaxed_in": "r²SCAN", "starting_structure": "a calculated one from the Materials Project"}, "ground_state": {"method": "r²SCAN", "program": "our DFT code", "energy_above_hull_meV_per_atom": 0, "magnetic_order_without_4f_moments": "none"}, "run_times": {"this_property": ["Our DFT code, r²SCAN single point with Bader charges (56 atoms, 72 k-points): 60 s on 16 vCPUs (AMD EPYC)."]}}